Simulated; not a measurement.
{"formula": "TbPO4", "space_group": "I4_1/amd", "property": "the elastic constants, and the bulk, shear and Young's moduli, in a hybrid", "method": {"name": "small strains in a hybrid, starting from the crystal as relaxed in B3LYP", "program": "dft", "run_in": "B3LYP", "as_run": ["The DFT code strained the relaxed crystal in B3LYP. Its stresses are corrected for a coarse k-mesh by runs of r²SCAN."], "by_quantity": ["bulk modulus: B3LYP, Hill's mean"], "in_general": "The crystal is strained slightly along each independent direction, in the hybrid that relaxed it and its own magnetic order. Each cell's atoms are relaxed on a coarse k-mesh, and r²SCAN's change of stress on a fine one corrects for that, except in a magnetic or correlated insulator, or where a strain nearly closes r²SCAN's gap. The moduli are Hill's means at 0 K. The DFT code relaxes the crystal and each strained cell's atoms, and gives the stresses. Our own scripts combine them and fit the constants.", "caveats": ["Our PAW files hold the 4f electrons of Tb in the core, as those of a trivalent ion, so its 4f moments and levels are left out unless a method treats that shell by name."]}, "notes": ["The DFT code strained the relaxed crystal in B3LYP. Its stresses are corrected for a coarse k-mesh by runs of r²SCAN."], "caution": "Some of these results are doubtful; see the notes after them.", "values": {"bulk_modulus_in_GPa": 140, "shear_modulus_in_GPa": 63, "Young's_modulus_in_GPa": 164}, "structure": {"origin_choice": 2, "cell": {"a": 6.987, "c": 6.09}, "sites": [["Tb", "4a", 0, 0.75, 0.125], ["P", "4b", 0, 0.25, 0.375], ["O", "16h", 0, 0.0773, 0.2169]], "relaxed_in": "B3LYP", "starting_structure": "a measured one from the Crystallography Open Database"}, "notes_on_the_results": {"notes": ["Elastic constants in GPa (atoms relaxed under strains of about 1%, x along a and y in the plane of a and b): C₁₁ = 257, C₁₂ = 26.3, C₁₃ = 94.5, C₃₃ = 366, C₄₄ = 71.3, C₆₆ = 18.3.", "A polycrystal, by Hill's mean: bulk modulus 140 GPa, shear modulus 62.8 GPa, Young's modulus 164 GPa, Poisson's ratio 0.30. The crystal is so anisotropic that the mean is only a rough guide, since Reuss's and Voigt's bounds put the shear modulus between 49.2 and 76.5 GPa.", "Held at the hybrid's lattice and not its own, and with its atoms relaxed, r²SCAN gives a bulk modulus of 134 GPa and a shear modulus of 62.2 GPa."]}, "run_times": {"this_calculation": ["r²SCAN relaxation in a fixed cell for the elastic constants, 3 runs (12 atoms, 5×5×5 k-mesh): from 17 s (4 steps) to 26 s (5 steps) on 4 vCPUs (AMD EPYC), summing to 65 s.", "r²SCAN relaxation in a fixed cell for the elastic constants, 2 runs (12 atoms, 5×5×5 k-mesh, 7 steps): 14 to 19 s each on 16 vCPUs.", "B3LYP relaxation in a fixed cell for the elastic constants, 4 runs (12 atoms, 3×3×3 k-mesh): from 23 s (2 steps) to 74 s (3 steps) on 16 vCPUs, summing to 2.7 min.", "r²SCAN single point for the elastic constants, 8 runs (12 atoms): from 2 s (3×3×3 k-mesh) to 13 s (5×5×5 k-mesh) on 4 vCPUs, summing to 48 s.", "Together these used 59 vCPU-minutes."]}}